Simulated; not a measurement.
{"formula": "Ca2PdAuAs2", "space_group": "P-6m2", "property": "surface energy and work function", "of": {"face": "(1 0 -1 2)", "terminations": ["PdAs, with Ca at 0.41 Å beneath it as cut", "AuAs, with Ca at 0.41 Å beneath it as cut"]}, "method": {"name": "r²SCAN on a slab", "program": "dft", "known_error": "In our r²SCAN tests, work functions were 0.2 eV too low on average and up to 0.7 (37 faces of 16 crystals), and five elements' mean surface energies within 21% of measurement; compounds' are untested."}, "notes": ["The surface stress is rough: in our test on one face of a metal, it went from 0.8 to 1.9 N/m with the mesh and the thickness.", "The slab's two sides differ, so its energy and stress are their means, and any pair of numbers is in the order of the terminations.", "The slab is bare and stoichiometric. A learned potential (PET-OMat) chose its cut and starting positions, from which r²SCAN relaxed it, with its middle held. A reconstruction may have been missed, and no other thickness was tried.", "The values leave out spin–orbit coupling."], "values": {"mean_surface_energy_J_per_m2": 0.81, "work_function_eV": [4.22, 4.05], "mean_tensile_surface_stress_averaged_over_directions_N_per_m": 0.5, "outer_atoms_move_out_from_slab_middle_A": [{"Pd": -0.08, "As": 0.05}, {"As": -0.13, "Au": -0.39}]}, "structure": {"cell": {"a": 4.302, "c": 8.229}, "sites": [["Ca", "2g", 0, 0, 0.2401], ["Pd", "1c", "1/3", "2/3", 0], ["Au", "1f", "2/3", "1/3", 0.5], ["As", "1d", "1/3", "2/3", 0.5], ["As", "1e", "2/3", "1/3", 0]], "relaxed_in": "r²SCAN", "starting_structure": "a calculated one from the Open Quantum Materials Database", "slab": {"atoms": 30, "thickness_A": 13.8, "surface_cell": {"a": 4.3, "b": 11.1, "gamma": 90.0}}}, "ground_state": {"method": "r²SCAN", "program": "dft", "energy_above_hull_meV_per_atom": 0, "magnetic_order": "none"}, "notes_on_the_results": {"notes": ["The cut breaks 12.6 Ca–As (3.17 to 3.28 Å), 6.3 Ca–Au (3.28 Å), 6.3 Ca–Pd (3.17 Å), 2.1 Au–As (2.48 Å) and 2.1 Pd–As (2.48 Å) bonds per nm², for the two new faces together."]}, "run_times": {"this_property": ["The learned potential PET-OMat, first guess at the structure, which DFT may not use (6 atoms): 11 s on 4 vCPUs (AMD EPYC).", "The learned potential PET-OMat, screening and relaxations of candidate slabs, 3 runs (at most 112 atoms): from 49 s (1 face) to 6.7 min (13 faces) on 16 vCPUs (AMD EPYC), summing to 9.4 min.", "r²SCAN relaxation in a fixed cell, 7 runs (cell with vacuum): from 20 s (12 atoms, 81 k-points, 4 steps) to 4.2 min (48 atoms, 25 k-points, 8 steps) on 16 vCPUs (Intel Xeon), summing to 16 min.", "r²SCAN single point, 9 runs: from 26 s (12 atoms, 832 k-points) to 2.7 min (48 atoms, 49 k-points, cell with vacuum) on 16 vCPUs (Intel Xeon), summing to 13 min.", "r²SCAN single point, 4 runs: from 32 s (6 atoms, 1,352 k-points) to 2.6 min (6 atoms, 1,560 k-points) on 4 vCPUs (Intel Xeon), summing to 5.7 min.", "Together these used 11 vCPU-hours.", "These runs were for 7 cuts of its faces together."]}}